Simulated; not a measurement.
{"series": "on α-cristobalite SiO₂(101) with 4.9 single silanols per nm²: first ZrL₄ binds at O–H and loses L as HL; and in this step NH₃ replaces the grafted group's L with NH₂, releasing HL", "what_changes": "the ligand L", "about": "These values are gathered from the members' own records, and the series may have further members that aren't given here. A pair of members is compared in the methods that have both. The methods disagree on it if two put it in opposite orders, each by more than any stated margin, and it's otherwise too close to tell if one is within that margin. Signs are counted likewise. A percentage is null where the mean size is within the margin. Agreement between methods doesn't show that they're right.", "quantities": [{"quantity": "the barrier from the lowest earlier minimum on the surface to the saddle, in eV", "methods_and_checks": [{"for": ["Cl", "NEtMe"], "about": "Plane-wave PAW DFT on slabs in the DFT code, with no zero-point terms. A learned potential proposed the structures, r²SCAN+rVV10 converged them, and any other method is a single point on those. This sort of step missed our check against measurements. Against 4 measured apparent activation energies, of silanes with silica's OH and of water with Al–CH₃, with zero-point terms added, r²SCAN+rVV10 was off by 0.27 eV on average (31% of their mean size), and too low in 2. On the same structures the error was 0.26 eV (30%) in HSE06-D3(BJ), 0.28 eV (33%) in rev-vdW-DF2, 0.48 eV (56%) in RPBE. Of 5 differences over 0.3 eV between those cases, r²SCAN+rVV10 had the right sign in 3, and was off by 0.45 eV (55%) on average. One reference was measured in supercritical CO₂, and one is our slope through two measured rates. No barrier of a metal precursor, or on a nitride, was checked. As a rough test of energies, one molecule's ligand exchanges in r²SCAN+rVV10 released this share of a whole cycle's measured heat, which includes the film's condensation: 72% for Al₂O₃. RPBE has no dispersion term, so can put a state that dispersion binds, as it does a large adsorbed molecule, far too high. The methods' agreement is therefore also counted without it."}, {"for": ["NMe₂"], "about": "Plane-wave PAW DFT on slabs in the DFT code, with no zero-point terms. A learned potential proposed the structures, r²SCAN+rVV10 converged them, and any other method is a single point on those. This sort of step missed our check against measurements. Against 4 measured apparent activation energies, of silanes with silica's OH and of water with Al–CH₃, with zero-point terms added, r²SCAN+rVV10 was off by 0.27 eV on average (31% of their mean size), and too low in 2. On the same structures the error was 0.26 eV (30%) in HSE06-D3(BJ), 0.28 eV (33%) in rev-vdW-DF2, 0.48 eV (56%) in RPBE. Of 5 differences over 0.3 eV between those cases, r²SCAN+rVV10 had the right sign in 3, and was off by 0.45 eV (55%) on average. One reference was measured in supercritical CO₂, and one is our slope through two measured rates. No barrier of a metal precursor, or on a nitride, was checked. As a rough test of energies, one molecule's ligand exchanges in r²SCAN+rVV10 released this share of a whole cycle's measured heat, which includes the film's condensation: 72% for Al₂O₃. RPBE has no dispersion term, so can put a state that dispersion binds, as it does a large adsorbed molecule, far too high. The methods' agreement is therefore also counted without it. A value “on a cluster” is a hybrid's on the slab, corrected to the named method on a cluster that is cut from it, and so isn't independent of that hybrid's."}], "members": [{"member": "Cl", "r²SCAN+rVV10": 1.83, "HSE06-D3(BJ)": 1.84, "rev-vdW-DF2": 1.75, "RPBE": 1.69, "ωB97M-V": 1.95}, {"member": "NEtMe", "note": "Its own record lists a doubt. Its largest rise ends at a product far above its lowest.", "r²SCAN+rVV10": 0.57, "HSE06-D3(BJ)": 0.56, "rev-vdW-DF2": 0.59, "RPBE": 0.4, "ωB97M-V": 0.54}, {"member": "NMe₂", "note": "Its own record lists a doubt. It counts from a metastable form of the surface, which other members may not.", "r²SCAN+rVV10": 1.09, "CCSD(T) on a cluster": 1.21, "HSE06-D3(BJ)": 1.15, "rev-vdW-DF2": 1.09, "RPBE": 1.25, "ωB97M-V": 1.2}], "agreement": {"margin": 0.03, "all methods but RPBE and CCSD(T) on a cluster": {"on_each_member's_sign": {"agree": 3, "disagree": 0}, "on_each_pair's_order": {"agree": 3, "disagree": 0}}, "all methods": {"on_each_member's_sign": {"agree": 3, "disagree": 0}, "on_each_pair's_order": {"agree": 3, "disagree": 0}}, "HSE06-D3(BJ) against r²SCAN+rVV10": {"on_each_member's_sign": {"agree": 3, "disagree": 0}, "on_each_pair's_order": {"agree": 3, "disagree": 0}, "mean_difference": 0.02, "mean_absolute_difference_as_percent_of_the_mean_size": 2.3, "mean_absolute_difference_in_changes_between_members_as_percent_of_their_mean_size": 5.6}, "rev-vdW-DF2 against r²SCAN+rVV10": {"on_each_member's_sign": {"agree": 3, "disagree": 0}, "on_each_pair's_order": {"agree": 3, "disagree": 0}, "mean_difference": -0.02, "mean_absolute_difference_as_percent_of_the_mean_size": 2.9, "mean_absolute_difference_in_changes_between_members_as_percent_of_their_mean_size": 7.9}, "ωB97M-V against r²SCAN+rVV10": {"on_each_member's_sign": {"agree": 3, "disagree": 0}, "on_each_pair's_order": {"agree": 3, "disagree": 0}, "mean_difference": 0.0667, "mean_absolute_difference_as_percent_of_the_mean_size": 7.4, "mean_absolute_difference_in_changes_between_members_as_percent_of_their_mean_size": 11.9}, "RPBE against r²SCAN+rVV10": {"on_each_member's_sign": {"agree": 3, "disagree": 0}, "on_each_pair's_order": {"agree": 3, "disagree": 0}, "mean_difference": -0.05, "mean_absolute_difference_as_percent_of_the_mean_size": 13.5, "mean_absolute_difference_in_changes_between_members_as_percent_of_their_mean_size": 26.2}}}, {"quantity": "the largest rise on the whole way from the reactants to the products, any desorption included, in eV", "methods_and_checks": [{"for": ["Cl", "NEtMe"], "about": "Plane-wave PAW DFT on slabs in the DFT code, with no zero-point terms. A learned potential proposed the structures, r²SCAN+rVV10 converged them, and any other method is a single point on those. This sort of step missed our check against measurements. Against 4 measured apparent activation energies, of silanes with silica's OH and of water with Al–CH₃, with zero-point terms added, r²SCAN+rVV10 was off by 0.27 eV on average (31% of their mean size), and too low in 2. On the same structures the error was 0.26 eV (30%) in HSE06-D3(BJ), 0.28 eV (33%) in rev-vdW-DF2, 0.48 eV (56%) in RPBE. Of 5 differences over 0.3 eV between those cases, r²SCAN+rVV10 had the right sign in 3, and was off by 0.45 eV (55%) on average. One reference was measured in supercritical CO₂, and one is our slope through two measured rates. No barrier of a metal precursor, or on a nitride, was checked. As a rough test of energies, one molecule's ligand exchanges in r²SCAN+rVV10 released this share of a whole cycle's measured heat, which includes the film's condensation: 72% for Al₂O₃. RPBE has no dispersion term, so can put a state that dispersion binds, as it does a large adsorbed molecule, far too high. The methods' agreement is therefore also counted without it."}, {"for": ["NMe₂"], "about": "Plane-wave PAW DFT on slabs in the DFT code, with no zero-point terms. A learned potential proposed the structures, r²SCAN+rVV10 converged them, and any other method is a single point on those. This sort of step missed our check against measurements. Against 4 measured apparent activation energies, of silanes with silica's OH and of water with Al–CH₃, with zero-point terms added, r²SCAN+rVV10 was off by 0.27 eV on average (31% of their mean size), and too low in 2. On the same structures the error was 0.26 eV (30%) in HSE06-D3(BJ), 0.28 eV (33%) in rev-vdW-DF2, 0.48 eV (56%) in RPBE. Of 5 differences over 0.3 eV between those cases, r²SCAN+rVV10 had the right sign in 3, and was off by 0.45 eV (55%) on average. One reference was measured in supercritical CO₂, and one is our slope through two measured rates. No barrier of a metal precursor, or on a nitride, was checked. As a rough test of energies, one molecule's ligand exchanges in r²SCAN+rVV10 released this share of a whole cycle's measured heat, which includes the film's condensation: 72% for Al₂O₃. RPBE has no dispersion term, so can put a state that dispersion binds, as it does a large adsorbed molecule, far too high. The methods' agreement is therefore also counted without it. A value “on a cluster” is a hybrid's on the slab, corrected to the named method on a cluster that is cut from it, and so isn't independent of that hybrid's."}], "members": [{"member": "Cl", "r²SCAN+rVV10": 2.17, "HSE06-D3(BJ)": 2.13, "rev-vdW-DF2": 2.02, "RPBE": 1.69, "ωB97M-V": 2.12}, {"member": "NEtMe", "note": "Its own record lists a doubt. Its largest rise ends at a product far above its lowest.", "r²SCAN+rVV10": 1.42, "HSE06-D3(BJ)": 1.21, "rev-vdW-DF2": 1.28, "RPBE": 0.4, "ωB97M-V": 1.3}, {"member": "NMe₂", "note": "Its own record lists a doubt. It counts from a metastable form of the surface, which other members may not.", "r²SCAN+rVV10": 1.09, "CCSD(T) on a cluster": 1.21, "HSE06-D3(BJ)": 1.15, "rev-vdW-DF2": 1.09, "RPBE": 1.25, "ωB97M-V": 1.2}], "agreement": {"margin": 0.03, "all methods but RPBE and CCSD(T) on a cluster": {"on_each_member's_sign": {"agree": 3, "disagree": 0}, "on_each_pair's_order": {"agree": 3, "disagree": 0}}, "all methods": {"on_each_member's_sign": {"agree": 3, "disagree": 0}, "on_each_pair's_order": {"agree": 2, "disagree": 1}}, "HSE06-D3(BJ) against r²SCAN+rVV10": {"on_each_member's_sign": {"agree": 3, "disagree": 0}, "on_each_pair's_order": {"agree": 3, "disagree": 0}, "mean_difference": -0.0633, "mean_absolute_difference_as_percent_of_the_mean_size": 6.6, "mean_absolute_difference_in_changes_between_members_as_percent_of_their_mean_size": 25.0}, "rev-vdW-DF2 against r²SCAN+rVV10": {"on_each_member's_sign": {"agree": 3, "disagree": 0}, "on_each_pair's_order": {"agree": 3, "disagree": 0}, "mean_difference": -0.0967, "mean_absolute_difference_as_percent_of_the_mean_size": 6.2, "mean_absolute_difference_in_changes_between_members_as_percent_of_their_mean_size": 13.9}, "ωB97M-V against r²SCAN+rVV10": {"on_each_member's_sign": {"agree": 3, "disagree": 0}, "on_each_pair's_order": {"agree": 3, "disagree": 0}, "mean_difference": -0.02, "mean_absolute_difference_as_percent_of_the_mean_size": 6.0, "mean_absolute_difference_in_changes_between_members_as_percent_of_their_mean_size": 21.3}, "RPBE against r²SCAN+rVV10": {"on_each_member's_sign": {"agree": 3, "disagree": 0}, "on_each_pair's_order": {"agree": 2, "disagree": 1}, "mean_difference": -0.447, "mean_absolute_difference_as_percent_of_the_mean_size": 35.5, "mean_absolute_difference_in_changes_between_members_as_percent_of_their_mean_size": 109.3}}}, {"quantity": "the saddle's energy from the gas, in eV", "methods_and_checks": [{"for": ["Cl", "NEtMe"], "about": "Plane-wave PAW DFT on slabs in the DFT code, with no zero-point terms. A learned potential proposed the structures, r²SCAN+rVV10 converged them, and any other method is a single point on those. This sort of step missed our check against measurements. Against 4 measured apparent activation energies, of silanes with silica's OH and of water with Al–CH₃, with zero-point terms added, r²SCAN+rVV10 was off by 0.27 eV on average (31% of their mean size), and too low in 2. On the same structures the error was 0.26 eV (30%) in HSE06-D3(BJ), 0.28 eV (33%) in rev-vdW-DF2, 0.48 eV (56%) in RPBE. Of 5 differences over 0.3 eV between those cases, r²SCAN+rVV10 had the right sign in 3, and was off by 0.45 eV (55%) on average. One reference was measured in supercritical CO₂, and one is our slope through two measured rates. No barrier of a metal precursor, or on a nitride, was checked. As a rough test of energies, one molecule's ligand exchanges in r²SCAN+rVV10 released this share of a whole cycle's measured heat, which includes the film's condensation: 72% for Al₂O₃. RPBE has no dispersion term, so can put a state that dispersion binds, as it does a large adsorbed molecule, far too high. The methods' agreement is therefore also counted without it."}, {"for": ["NMe₂"], "about": "Plane-wave PAW DFT on slabs in the DFT code, with no zero-point terms. A learned potential proposed the structures, r²SCAN+rVV10 converged them, and any other method is a single point on those. This sort of step missed our check against measurements. Against 4 measured apparent activation energies, of silanes with silica's OH and of water with Al–CH₃, with zero-point terms added, r²SCAN+rVV10 was off by 0.27 eV on average (31% of their mean size), and too low in 2. On the same structures the error was 0.26 eV (30%) in HSE06-D3(BJ), 0.28 eV (33%) in rev-vdW-DF2, 0.48 eV (56%) in RPBE. Of 5 differences over 0.3 eV between those cases, r²SCAN+rVV10 had the right sign in 3, and was off by 0.45 eV (55%) on average. One reference was measured in supercritical CO₂, and one is our slope through two measured rates. No barrier of a metal precursor, or on a nitride, was checked. As a rough test of energies, one molecule's ligand exchanges in r²SCAN+rVV10 released this share of a whole cycle's measured heat, which includes the film's condensation: 72% for Al₂O₃. RPBE has no dispersion term, so can put a state that dispersion binds, as it does a large adsorbed molecule, far too high. The methods' agreement is therefore also counted without it. A value “on a cluster” is a hybrid's on the slab, corrected to the named method on a cluster that is cut from it, and so isn't independent of that hybrid's."}], "members": [{"member": "Cl", "r²SCAN+rVV10": 0.63, "HSE06-D3(BJ)": 0.66, "rev-vdW-DF2": 0.63, "RPBE": 0.98, "ωB97M-V": 0.74}, {"member": "NEtMe", "note": "Its own record lists a doubt. Its largest rise ends at a product far above its lowest.", "r²SCAN+rVV10": -0.24, "HSE06-D3(BJ)": -0.2, "rev-vdW-DF2": -0.16, "RPBE": 0.19, "ωB97M-V": -0.16}, {"member": "NMe₂", "note": "Its own record lists a doubt. It counts from a metastable form of the surface, which other members may not.", "r²SCAN+rVV10": 0.33, "CCSD(T) on a cluster": 0.42, "HSE06-D3(BJ)": 0.51, "rev-vdW-DF2": 0.46, "RPBE": 1.22, "ωB97M-V": 0.43}], "agreement": {"margin": 0.03, "all methods but RPBE and CCSD(T) on a cluster": {"on_each_member's_sign": {"agree": 3, "disagree": 0}, "on_each_pair's_order": {"agree": 3, "disagree": 0}}, "all methods": {"on_each_member's_sign": {"agree": 2, "disagree": 1}, "on_each_pair's_order": {"agree": 2, "disagree": 1}}, "HSE06-D3(BJ) against r²SCAN+rVV10": {"on_each_member's_sign": {"agree": 3, "disagree": 0}, "on_each_pair's_order": {"agree": 3, "disagree": 0}, "mean_difference": 0.0833, "mean_absolute_difference_as_percent_of_the_mean_size": 20.8, "mean_absolute_difference_in_changes_between_members_as_percent_of_their_mean_size": 17.2}, "rev-vdW-DF2 against r²SCAN+rVV10": {"on_each_member's_sign": {"agree": 3, "disagree": 0}, "on_each_pair's_order": {"agree": 3, "disagree": 0}, "mean_difference": 0.07, "mean_absolute_difference_as_percent_of_the_mean_size": 17.5, "mean_absolute_difference_in_changes_between_members_as_percent_of_their_mean_size": 14.9}, "ωB97M-V against r²SCAN+rVV10": {"on_each_member's_sign": {"agree": 3, "disagree": 0}, "on_each_pair's_order": {"agree": 3, "disagree": 0}, "mean_difference": 0.0967, "mean_absolute_difference_as_percent_of_the_mean_size": 24.2, "mean_absolute_difference_in_changes_between_members_as_percent_of_their_mean_size": 3.4}, "RPBE against r²SCAN+rVV10": {"on_each_member's_sign": {"agree": 2, "disagree": 1}, "on_each_pair's_order": {"agree": 2, "disagree": 1}, "mean_difference": 0.557, "mean_absolute_difference_as_percent_of_the_mean_size": 139.2, "mean_absolute_difference_in_changes_between_members_as_percent_of_their_mean_size": 62.1}}}, {"quantity": "the adsorption energy, in eV", "methods_and_checks": [{"for": ["Cl", "NEtMe"], "about": "Plane-wave PAW DFT on slabs in the DFT code, with no zero-point terms. A learned potential proposed the structures, r²SCAN+rVV10 converged them, and any other method is a single point on those. This sort of step missed our check against measurements. Against 4 measured apparent activation energies, of silanes with silica's OH and of water with Al–CH₃, with zero-point terms added, r²SCAN+rVV10 was off by 0.27 eV on average (31% of their mean size), and too low in 2. On the same structures the error was 0.26 eV (30%) in HSE06-D3(BJ), 0.28 eV (33%) in rev-vdW-DF2, 0.48 eV (56%) in RPBE. Of 5 differences over 0.3 eV between those cases, r²SCAN+rVV10 had the right sign in 3, and was off by 0.45 eV (55%) on average. One reference was measured in supercritical CO₂, and one is our slope through two measured rates. No barrier of a metal precursor, or on a nitride, was checked. As a rough test of energies, one molecule's ligand exchanges in r²SCAN+rVV10 released this share of a whole cycle's measured heat, which includes the film's condensation: 72% for Al₂O₃. RPBE has no dispersion term, so can put a state that dispersion binds, as it does a large adsorbed molecule, far too high. The methods' agreement is therefore also counted without it."}, {"for": ["NMe₂"], "about": "Plane-wave PAW DFT on slabs in the DFT code, with no zero-point terms. A learned potential proposed the structures, r²SCAN+rVV10 converged them, and any other method is a single point on those. This sort of step missed our check against measurements. Against 4 measured apparent activation energies, of silanes with silica's OH and of water with Al–CH₃, with zero-point terms added, r²SCAN+rVV10 was off by 0.27 eV on average (31% of their mean size), and too low in 2. On the same structures the error was 0.26 eV (30%) in HSE06-D3(BJ), 0.28 eV (33%) in rev-vdW-DF2, 0.48 eV (56%) in RPBE. Of 5 differences over 0.3 eV between those cases, r²SCAN+rVV10 had the right sign in 3, and was off by 0.45 eV (55%) on average. One reference was measured in supercritical CO₂, and one is our slope through two measured rates. No barrier of a metal precursor, or on a nitride, was checked. As a rough test of energies, one molecule's ligand exchanges in r²SCAN+rVV10 released this share of a whole cycle's measured heat, which includes the film's condensation: 72% for Al₂O₃. RPBE has no dispersion term, so can put a state that dispersion binds, as it does a large adsorbed molecule, far too high. The methods' agreement is therefore also counted without it. A value “on a cluster” is a hybrid's on the slab, corrected to the named method on a cluster that is cut from it, and so isn't independent of that hybrid's."}], "members": [{"member": "Cl", "r²SCAN+rVV10": -1.21, "HSE06-D3(BJ)": -1.18, "rev-vdW-DF2": -1.12, "RPBE": -0.71, "ωB97M-V": -1.21}, {"member": "NEtMe", "note": "Its own record lists a doubt. Its largest rise ends at a product far above its lowest.", "r²SCAN+rVV10": -0.81, "HSE06-D3(BJ)": -0.76, "rev-vdW-DF2": -0.75, "RPBE": -0.21, "ωB97M-V": -0.7}, {"member": "NMe₂", "note": "Its own record lists a doubt. It counts from a metastable form of the surface, which other members may not.", "r²SCAN+rVV10": -0.76, "CCSD(T) on a cluster": -0.79, "HSE06-D3(BJ)": -0.64, "rev-vdW-DF2": -0.63, "RPBE": -0.02, "ωB97M-V": -0.76}], "agreement": {"margin": 0.03, "all methods but RPBE and CCSD(T) on a cluster": {"on_each_member's_sign": {"agree": 3, "disagree": 0}, "on_each_pair's_order": {"agree": 2, "disagree": 1}}, "all methods": {"on_each_member's_sign": {"agree": 2, "disagree": 0, "too_close_to_tell": 1}, "on_each_pair's_order": {"agree": 2, "disagree": 1}}, "HSE06-D3(BJ) against r²SCAN+rVV10": {"on_each_member's_sign": {"agree": 3, "disagree": 0}, "on_each_pair's_order": {"agree": 3, "disagree": 0}, "mean_difference": 0.0667, "mean_absolute_difference_as_percent_of_the_mean_size": 7.2, "mean_absolute_difference_in_changes_between_members_as_percent_of_their_mean_size": 20.0}, "rev-vdW-DF2 against r²SCAN+rVV10": {"on_each_member's_sign": {"agree": 3, "disagree": 0}, "on_each_pair's_order": {"agree": 3, "disagree": 0}, "mean_difference": 0.0933, "mean_absolute_difference_as_percent_of_the_mean_size": 10.1, "mean_absolute_difference_in_changes_between_members_as_percent_of_their_mean_size": 15.6}, "ωB97M-V against r²SCAN+rVV10": {"on_each_member's_sign": {"agree": 3, "disagree": 0}, "on_each_pair's_order": {"agree": 2, "disagree": 1}, "mean_difference": 0.0367, "mean_absolute_difference_as_percent_of_the_mean_size": 4.0, "mean_absolute_difference_in_changes_between_members_as_percent_of_their_mean_size": 24.4}, "RPBE against r²SCAN+rVV10": {"on_each_member's_sign": {"agree": 2, "disagree": 0, "too_close_to_tell": 1}, "on_each_pair's_order": {"agree": 3, "disagree": 0}, "mean_difference": 0.613, "mean_absolute_difference_as_percent_of_the_mean_size": 66.2, "mean_absolute_difference_in_changes_between_members_as_percent_of_their_mean_size": 53.3}}}, {"quantity": "the reaction energy, in eV", "methods_and_checks": [{"for": ["Cl", "NEtMe"], "about": "Plane-wave PAW DFT on slabs in the DFT code, with no zero-point terms. A learned potential proposed the structures, r²SCAN+rVV10 converged them, and any other method is a single point on those. This sort of step missed our check against measurements. Against 4 measured apparent activation energies, of silanes with silica's OH and of water with Al–CH₃, with zero-point terms added, r²SCAN+rVV10 was off by 0.27 eV on average (31% of their mean size), and too low in 2. On the same structures the error was 0.26 eV (30%) in HSE06-D3(BJ), 0.28 eV (33%) in rev-vdW-DF2, 0.48 eV (56%) in RPBE. Of 5 differences over 0.3 eV between those cases, r²SCAN+rVV10 had the right sign in 3, and was off by 0.45 eV (55%) on average. One reference was measured in supercritical CO₂, and one is our slope through two measured rates. No barrier of a metal precursor, or on a nitride, was checked. As a rough test of energies, one molecule's ligand exchanges in r²SCAN+rVV10 released this share of a whole cycle's measured heat, which includes the film's condensation: 72% for Al₂O₃. RPBE has no dispersion term, so can put a state that dispersion binds, as it does a large adsorbed molecule, far too high. The methods' agreement is therefore also counted without it."}, {"for": ["NMe₂"], "about": "Plane-wave PAW DFT on slabs in the DFT code, with no zero-point terms. A learned potential proposed the structures, r²SCAN+rVV10 converged them, and any other method is a single point on those. This sort of step missed our check against measurements. Against 4 measured apparent activation energies, of silanes with silica's OH and of water with Al–CH₃, with zero-point terms added, r²SCAN+rVV10 was off by 0.27 eV on average (31% of their mean size), and too low in 2. On the same structures the error was 0.26 eV (30%) in HSE06-D3(BJ), 0.28 eV (33%) in rev-vdW-DF2, 0.48 eV (56%) in RPBE. Of 5 differences over 0.3 eV between those cases, r²SCAN+rVV10 had the right sign in 3, and was off by 0.45 eV (55%) on average. One reference was measured in supercritical CO₂, and one is our slope through two measured rates. No barrier of a metal precursor, or on a nitride, was checked. As a rough test of energies, one molecule's ligand exchanges in r²SCAN+rVV10 released this share of a whole cycle's measured heat, which includes the film's condensation: 72% for Al₂O₃. RPBE has no dispersion term, so can put a state that dispersion binds, as it does a large adsorbed molecule, far too high. The methods' agreement is therefore also counted without it. A value “on a cluster” is a hybrid's on the slab, corrected to the named method on a cluster that is cut from it, and so isn't independent of that hybrid's."}], "members": [{"member": "Cl", "r²SCAN+rVV10": 0.88, "HSE06-D3(BJ)": 0.87, "rev-vdW-DF2": 0.82, "RPBE": 0.78, "ωB97M-V": 0.86}, {"member": "NEtMe", "note": "Its own record lists a doubt. Its largest rise ends at a product far above its lowest.", "r²SCAN+rVV10": -0.04, "HSE06-D3(BJ)": -0.06, "rev-vdW-DF2": -0.06, "RPBE": -0.61, "ωB97M-V": -0.02}, {"member": "NMe₂", "note": "Its own record lists a doubt. It counts from a metastable form of the surface, which other members may not.", "r²SCAN+rVV10": -0.03, "HSE06-D3(BJ)": -0.04, "rev-vdW-DF2": -0.02, "RPBE": -0.36, "ωB97M-V": -0.03}], "agreement": {"margin": 0.03, "all methods but RPBE": {"on_each_member's_sign": {"agree": 1, "disagree": 0, "too_close_to_tell": 2}, "on_each_pair's_order": {"agree": 2, "disagree": 0, "too_close_to_tell": 1}}, "all methods": {"on_each_member's_sign": {"agree": 1, "disagree": 0, "too_close_to_tell": 2}, "on_each_pair's_order": {"agree": 2, "disagree": 0, "too_close_to_tell": 1}}, "HSE06-D3(BJ) against r²SCAN+rVV10": {"on_each_member's_sign": {"agree": 2, "disagree": 0, "too_close_to_tell": 1}, "on_each_pair's_order": {"agree": 2, "disagree": 0, "too_close_to_tell": 1}, "mean_difference": -0.0133, "mean_absolute_difference_as_percent_of_the_mean_size": 4.2, "mean_absolute_difference_in_changes_between_members_as_percent_of_their_mean_size": 1.1}, "rev-vdW-DF2 against r²SCAN+rVV10": {"on_each_member's_sign": {"agree": 2, "disagree": 0, "too_close_to_tell": 1}, "on_each_pair's_order": {"agree": 2, "disagree": 0, "too_close_to_tell": 1}, "mean_difference": -0.0233, "mean_absolute_difference_as_percent_of_the_mean_size": 9.5, "mean_absolute_difference_in_changes_between_members_as_percent_of_their_mean_size": 7.6}, "ωB97M-V against r²SCAN+rVV10": {"on_each_member's_sign": {"agree": 1, "disagree": 0, "too_close_to_tell": 2}, "on_each_pair's_order": {"agree": 2, "disagree": 0, "too_close_to_tell": 1}, "mean_difference": 0.0, "mean_absolute_difference_as_percent_of_the_mean_size": 4.2, "mean_absolute_difference_in_changes_between_members_as_percent_of_their_mean_size": 4.3}, "RPBE against r²SCAN+rVV10": {"on_each_member's_sign": {"agree": 2, "disagree": 0, "too_close_to_tell": 1}, "on_each_pair's_order": {"agree": 2, "disagree": 0, "too_close_to_tell": 1}, "mean_difference": -0.333, "mean_absolute_difference_as_percent_of_the_mean_size": 105.3, "mean_absolute_difference_in_changes_between_members_as_percent_of_their_mean_size": 51.1}}}]}